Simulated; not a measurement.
{"property": "hyperfine couplings of a paramagnetic defect, as ESR and ENDOR would see them", "host": "wurtzite AlN", "formula": "AlN", "defect": "Mg on a site of Al next to Y on a site of Al", "symbol": "Mg_Al–Y_Al", "charge": 1, "spin_S": "1", "method": "Every coupling is calculated by DFT, and not measured, in the plane-wave PAW program VASP 6.6.1 (a patched build), with the tensors as in Szász, Hornos, Marsman and Gali (Phys. Rev. B 88, 075202). Each is under its method's name: the screened hybrid HSE06; DD-PBE0, an unscreened hybrid with a share of 1/ε∞ = 0.236 of exact exchange (with ε∞ from r²SCAN in our DFT code); the meta-GGA r²SCAN; or the GGA PBEsol. With less exact exchange a trapped carrier tends to spread further. The cell has 160 sites, on r²SCAN's lattice from our DFT code, with the Γ point alone, a cutoff of 405 eV and the PAW files Al_GW, Mg_pv, N and Y_sv. The starting structure and the spin came from an earlier search over sites, shapes and spins, in r²SCAN and HSE06 in our DFT code. HSE06 relaxed it at that spin, aiming at forces under 0.05 eV/Å. Each method was then made self-consistent at that one structure and spin, from HSE06's orbitals. To show the one k-point's error, which is probably smaller in the hybrids, PBEsol was also run on a 2×2×2 Monkhorst–Pack mesh. The contact term includes VASP's perturbative term for the core's polarisation at N, which VASP finds with a GGA's potential in every method. It leaves out the frozen core's polarisation at Al, Mg and Y. No zero-field splitting is given, since this method can't give one for spins on heavier atoms or on separate anions. The calculation is scalar-relativistic, with no spin–orbit coupling, and so has no g shift and no orbital term. It has no vibrations either. Nuclear spins, moments and abundances are from EasySpin's table, after Stone (IAEA INDC(NDS)-0658 and 0650).", "lab_check": "For nuclei other than transition-metal guests' own, the method passed its check against 73 measured couplings of 45 centres: HSE06's median error in a coupling's size was 7%, with 65 within 30%. DD-PBE0's was 7%, r²SCAN's 10% and PBEsol's 19%. HSE06's median error in 16 measured quadrupole couplings' sizes was 8%, and 58 of 71 centres had the point group of their source's model. Signs weren't checked, and many of the measured values were read from abstracts or from others' tables. Another 8 measured centres have no finished calculation.", "known_error": "In tests in HSE06 on a few centres, the largest coupling of the atom with the most spin changed by up to 7% in a cell twice as large (5 centres, in SiC, AlN, Si₃N₄ and HfO₂), by up to 3% with a higher cutoff and finer grids (9 centres), and by under 1% when relaxed further (10). In the first two of those tests, weaker couplings changed by up to 11% and 6%. All of those were at the Γ point. For five more centres in smaller cells of InGaZnO₄, In₂O₃ and ZnO, three of them at a mean-value point, the higher cutoff and finer grids changed none by over 4%. In narrower gaps the spin reaches further, and the errors are larger: for Se⁺ in Si, in PBEsol, 512 sites on a mesh changed the nearest Si's coupling by about 20%, and a weaker one by over a factor of two. Each PAW file was tested on a few small radicals or free ions, against all-electron X2C in PySCF in the same functional, with the coupling's operator by our own code. Each isotope below has VASP's error in a for the worst test with s-like spin, and for the worst with pure p or d spin, whose a comes from polarisation alone, where there was such a test. Those errors are percentages of the all-electron HSE06 value, and a positive one lies on the side away from zero. With p or d spin, much of r²SCAN's and PBEsol's difference from HSE06 in a is this error in the core's treatment, so b and the atoms' spins compare the functionals more fairly. The field gradients weren't tested in that way. Quadrupole couplings of B, Zn, Ga, Ge and In may be somewhat off. Searching 61 defects again, with three times the random moves, found a lower state at 7 of their 183 stable charges (4%).", "definitions": "Couplings are for H = S·A·I, with the state's whole spin S, and include the sign of the isotope's magnetic moment. The isotropic part a is the contact term. The axial part b is half of the dipolar principal value of largest size, so an axial tensor has a + 2b along its axis and a − b across it. At g = 2, 28.0 MHz splits a line by 1 mT. Vzz is the electric field gradient's principal value of largest size, and η is |Vxx − Vyy|/|Vzz|. In the methods other than HSE06, b and Vzz are from the principal values whose axes lie nearest to HSE06's. An atom's spin is the net spin, in electrons, of all the space that is nearer to it than to any other atom, so a vacancy's is shared among its neighbours. The parts by angular momentum are those within its PAW sphere, which misses much of a diffuse orbital and can take in some of a neighbour's. Places are in Å from the defect's middle. They and the axes are in the Cartesian frame of the primitive cell below. A small v is a vacancy.", "notes": ["The quadrupole coupling of Al may be somewhat too small, through its PAW file."], "structure_in_HSE06": {"in_words": "One Mg lies on a 4-fold site of Al, with 4 N at 1.96 to 2.11 Å. One Y lies on a 4-fold site of Al, with 5 N at 2.14 to 2.83 Å. Those two atoms are 3.10 Å apart.", "atoms_as_element_x_y_z_spin": ["Mg 0.74 0.45 -1.28 0.03", "Y -0.74 -0.45 1.28 0.05", "N 0.73 2.37 -1.68 0.05", "N -0.95 -0.59 -1.54 0.02", "N 1.12 0.59 0.78 0.74", "N 2.49 -0.65 -1.70 0.68", "N -2.60 0.50 0.80 0.03", "N -0.85 -2.54 0.81 0.02", "N -0.83 -0.50 3.49 0.00"]}, "spin_on_all_atoms_by_element": {"HSE06": {"Al": -0.01, "Mg": 0.03, "N": 1.92, "Y": 0.06}, "DD-PBE0": {"Al": -0.01, "Mg": 0.03, "N": 1.92, "Y": 0.05}, "r²SCAN": {"Al": 0.0, "Mg": 0.03, "N": 1.93, "Y": 0.05}, "PBEsol": {"Al": 0.04, "Mg": 0.02, "N": 1.89, "Y": 0.05}, "PBEsol on the mesh": {"Al": 0.04, "Mg": 0.03, "N": 1.89, "Y": 0.04}}, "isotopes": {"⁸⁹Y": {"I": "1/2", "γ/2π_MHz/T": -2.095, "natural_abundance_percent": 100.0, "tests_on_radicals": {"with pure d spin": "none", "with s-like spin": {"all_electron_a_in_HSE06_MHz": -782, "VASP's_error_percent": {"HSE06": 3, "r²SCAN": 4, "PBEsol": 3}}, "VASP's_error_in_b_in_HSE06_percent": 8}}, "²⁵Mg": {"I": "5/2", "γ/2π_MHz/T": -2.608, "Q_barn": 0.199, "natural_abundance_percent": 10.0, "tests_on_radicals": {"with s-like spin": {"all_electron_a_in_HSE06_MHz": -177, "VASP's_error_percent": {"HSE06": 0, "r²SCAN": -6, "PBEsol": 0}}, "VASP's_error_in_b_in_HSE06_percent": 1}}, "¹⁴N": {"I": "1", "γ/2π_MHz/T": 3.078, "Q_barn": 0.02044, "natural_abundance_percent": 99.632, "tests_on_radicals": {"with s-like spin": {"all_electron_a_in_HSE06_MHz": 127, "VASP's_error_percent": {"HSE06": 2, "r²SCAN": 13, "PBEsol": 5}}, "with pure p spin": {"all_electron_a_in_HSE06_MHz": 26.2, "VASP's_error_percent": {"HSE06": 6, "r²SCAN": 67, "PBEsol": 22}}, "VASP's_error_in_b_in_HSE06_percent": 3}}, "²⁷Al": {"I": "5/2", "γ/2π_MHz/T": 11.103, "Q_barn": 0.1466, "natural_abundance_percent": 100.0, "tests_on_radicals": {"with s-like spin": {"all_electron_a_in_HSE06_MHz": 640, "VASP's_error_percent": {"HSE06": -1, "r²SCAN": -5, "PBEsol": 0}}, "with pure p spin": {"all_electron_a_in_HSE06_MHz": -118, "VASP's_error_percent": {"HSE06": 4, "r²SCAN": 11, "PBEsol": -4}}, "VASP's_error_in_b_in_HSE06_percent": 0}}}, "about_the_shells": "No symmetry was imposed on the runs. The approximate point group has those of the crystal's operations that keep the nearby atoms within 0.07 Å (0.2 Å in a flexible network, if its bonds match), and the main spins and their couplings within 15%, in HSE06 or on a mesh if one was run. Spins and tensors are averaged over it, since the supercell and its k-point often have less symmetry than the defect. Where they split like nuclei by more than that, the group found is too low. A shell is the nuclei of one element that lie about as far from the defect's middle and whose principal values match within about 5% of the largest, by symmetry or by chance. Its values are their mean, and its place, neighbours and axis are those of one of them. Only the defect's own atoms, those with the most spin and the most strongly coupled are given, and none that lies nearly as close to the defect's image in the next cell. The values are for one frozen structure, whose spin can be gathered on fewer atoms than ESR finds. A real centre that hops or tunnels between like distortions shows their average, and one on another of the host's sites may differ.", "approximate_point_group": "C1", "shells": [{"nucleus": "⁸⁹Y", "count": 1, "role": "the defect's own", "place_Å": "-0.74 -0.45 1.28", "from_the_nearest_atom_with_the_most_spin_Å": 2.19, "neighbours": "5 N at 2.14 to 2.83 Å", "spin_on_each_atom": {"HSE06": 0.055, "DD-PBE0": 0.054, "r²SCAN": 0.05, "PBEsol": 0.048, "PBEsol on the mesh": 0.045}, "spin_in_its_sphere_in_HSE06": {"s": 0.002, "p": 0.07, "d": 0.065, "f": 0.008}, "isotropic_a_MHz": {"HSE06": -11.0, "DD-PBE0": -10.7, "PBEsol": 1.91, "PBEsol on the mesh": -0.23}, "axial_b_MHz": {"HSE06": -7.24, "DD-PBE0": -7.24, "r²SCAN": -7.1, "PBEsol": -6.3, "PBEsol on the mesh": -5.99}, "principal_values_in_HSE06_MHz": [-25.5, -3.87, -3.62], "axis_of_b_in_HSE06": "0.90 0.42 -0.11"}, {"nucleus": "²⁵Mg", "count": 1, "role": "the defect's own", "place_Å": "0.74 0.45 -1.28", "from_the_nearest_atom_with_the_most_spin_Å": 2.1, "neighbours": "4 N at 1.96 to 2.11 Å", "spin_on_each_atom": {"HSE06": 0.034, "DD-PBE0": 0.034, "r²SCAN": 0.029, "PBEsol": 0.024, "PBEsol on the mesh": 0.027}, "spin_in_its_sphere_in_HSE06": {"s": -0.003, "p": 0.011, "d": 0.007}, "isotropic_a_MHz": {"HSE06": 3.64, "DD-PBE0": 3.65, "r²SCAN": 3.88, "PBEsol": 2.36, "PBEsol on the mesh": 2.39}, "axial_b_MHz": {"HSE06": -1.33, "DD-PBE0": -1.32, "r²SCAN": -1.21, "PBEsol": -0.75, "PBEsol on the mesh": -0.83}, "principal_values_in_HSE06_MHz": [5.21, 4.73, 0.98], "axis_of_b_in_HSE06": "0.82 -0.55 -0.16", "quadrupole_coupling_eQVzz/h_MHz": {"HSE06": -16.6, "DD-PBE0": -16.5, "r²SCAN": -15.2, "PBEsol": -12.1, "PBEsol on the mesh": -12.1}, "η_in_HSE06": 0.62}, {"nucleus": "¹⁴N", "count": 1, "role": "the one with the most spin in HSE06", "place_Å": "1.12 0.59 0.78", "neighbours": "2 Al at 1.88 to 1.91 Å, 1 Mg at 2.10 Å and 1 Y at 2.19 Å", "spin_on_each_atom": {"HSE06": 0.735, "DD-PBE0": 0.732, "r²SCAN": 0.661, "PBEsol": 0.538, "PBEsol on the mesh": 0.545}, "spin_in_its_sphere_in_HSE06": {"s": 0.019, "p": 0.487}, "isotropic_a_MHz": {"HSE06": 13.0, "DD-PBE0": 12.6, "r²SCAN": 21.2, "PBEsol": 9.14, "PBEsol on the mesh": 9.08}, "core's_part_of_a_in_HSE06_MHz": -17.5, "axial_b_MHz": {"HSE06": 16.5, "DD-PBE0": 16.4, "r²SCAN": 14.9, "PBEsol": 10.7, "PBEsol on the mesh": 10.7}, "principal_values_in_HSE06_MHz": [45.9, -4.63, -2.32], "axis_of_b_in_HSE06": "0.78 0.49 -0.39", "quadrupole_coupling_eQVzz/h_MHz": {"HSE06": 4.94, "DD-PBE0": 4.92, "r²SCAN": 4.24, "PBEsol": 2.84, "PBEsol on the mesh": 2.85}, "η_in_HSE06": 0.18}, {"nucleus": "¹⁴N", "count": 1, "place_Å": "2.49 -0.65 -1.70", "from_the_nearest_atom_with_the_most_spin_Å": 3.09, "neighbours": "3 Al at 1.90 to 1.94 Å and 1 Mg at 2.11 Å", "spin_on_each_atom": {"HSE06": 0.68, "DD-PBE0": 0.676, "r²SCAN": 0.589, "PBEsol": 0.431, "PBEsol on the mesh": 0.445}, "spin_in_its_sphere_in_HSE06": {"s": 0.015, "p": 0.449}, "isotropic_a_MHz": {"HSE06": 8.82, "DD-PBE0": 8.49, "r²SCAN": 16.7, "PBEsol": 4.75, "PBEsol on the mesh": 4.9}, "core's_part_of_a_in_HSE06_MHz": -16.0, "axial_b_MHz": {"HSE06": 16.2, "DD-PBE0": 16.1, "r²SCAN": 14.4, "PBEsol": 10.1, "PBEsol on the mesh": 10.4}, "principal_values_in_HSE06_MHz": [41.2, -7.44, -7.26], "axis_of_b_in_HSE06": "0.80 -0.44 -0.42", "quadrupole_coupling_eQVzz/h_MHz": {"HSE06": 5.28, "DD-PBE0": 5.26, "r²SCAN": 4.46, "PBEsol": 2.99, "PBEsol on the mesh": 3.1}, "η_in_HSE06": 0.01}, {"nucleus": "²⁷Al", "count": 1, "place_Å": "3.90 0.43 -1.00", "from_the_nearest_atom_with_the_most_spin_Å": 3.31, "neighbours": "4 N at 1.86 to 1.90 Å", "spin_on_each_atom": {"HSE06": -0.006, "DD-PBE0": -0.006, "r²SCAN": -0.006, "PBEsol": -0.002, "PBEsol on the mesh": -0.002}, "spin_in_its_sphere_in_HSE06": {"s": -0.003, "p": -0.005, "d": 0.004}, "isotropic_a_MHz": {"HSE06": -14.7, "DD-PBE0": -14.6, "r²SCAN": -13.0, "PBEsol": -8.91, "PBEsol on the mesh": -9.12}, "axial_b_MHz": {"HSE06": 0.49, "DD-PBE0": 0.49, "r²SCAN": 0.35, "PBEsol": 0.22, "PBEsol on the mesh": 0.22}, "principal_values_in_HSE06_MHz": [-15.4, -14.9, -13.7], "axis_of_b_in_HSE06": "0.90 0.38 0.21", "quadrupole_coupling_eQVzz/h_MHz": {"HSE06": 5.17, "DD-PBE0": 5.16, "r²SCAN": 4.29, "PBEsol": 3.35, "PBEsol on the mesh": 3.47}, "η_in_HSE06": 0.86}, {"nucleus": "²⁷Al", "count": 1, "place_Å": "0.76 2.32 1.50", "from_the_nearest_atom_with_the_most_spin_Å": 1.91, "neighbours": "4 N at 1.85 to 1.91 Å", "spin_on_each_atom": {"HSE06": -0.003, "DD-PBE0": -0.003, "r²SCAN": -0.004, "PBEsol": 0.002, "PBEsol on the mesh": 0.002}, "spin_in_its_sphere_in_HSE06": {"s": -0.003, "p": -0.004, "d": 0.004}, "isotropic_a_MHz": {"HSE06": -13.5, "DD-PBE0": -13.4, "r²SCAN": -12.2, "PBEsol": -9.2, "PBEsol on the mesh": -9.15}, "axial_b_MHz": {"HSE06": 0.76, "DD-PBE0": 0.76, "r²SCAN": 0.64, "PBEsol": 0.71, "PBEsol on the mesh": 0.79}, "principal_values_in_HSE06_MHz": [-14.5, -14.1, -12.0], "axis_of_b_in_HSE06": "-0.12 0.93 0.36", "quadrupole_coupling_eQVzz/h_MHz": {"HSE06": 6.98, "DD-PBE0": 6.97, "r²SCAN": 6.14, "PBEsol": 5.55, "PBEsol on the mesh": 5.61}, "η_in_HSE06": 0.79}, {"nucleus": "²⁷Al", "count": 1, "place_Å": "2.27 -2.40 -1.00", "from_the_nearest_atom_with_the_most_spin_Å": 3.66, "neighbours": "4 N at 1.86 to 1.90 Å", "spin_on_each_atom": {"HSE06": -0.004, "DD-PBE0": -0.004, "r²SCAN": -0.005, "PBEsol": -0.001, "PBEsol on the mesh": -0.001}, "spin_in_its_sphere_in_HSE06": {"s": -0.003, "p": -0.006, "d": 0.004}, "isotropic_a_MHz": {"HSE06": -13.5, "DD-PBE0": -13.4, "r²SCAN": -12.3, "PBEsol": -8.54, "PBEsol on the mesh": -8.85}, "axial_b_MHz": {"HSE06": 0.42, "DD-PBE0": 0.42, "r²SCAN": 0.29, "PBEsol": 0.21, "PBEsol on the mesh": 0.24}, "principal_values_in_HSE06_MHz": [-14.1, -13.7, -12.7], "axis_of_b_in_HSE06": "0.04 0.97 -0.23", "quadrupole_coupling_eQVzz/h_MHz": {"HSE06": 4.87, "DD-PBE0": 4.85, "r²SCAN": 4.04, "PBEsol": 3.14, "PBEsol on the mesh": 3.24}, "η_in_HSE06": 0.87}, {"nucleus": "²⁷Al", "count": 1, "place_Å": "2.28 -0.53 -3.62", "from_the_nearest_atom_with_the_most_spin_Å": 4.69, "neighbours": "4 N at 1.86 to 1.94 Å", "spin_on_each_atom": {"HSE06": -0.001, "DD-PBE0": -0.001, "r²SCAN": -0.001, "PBEsol": 0.004, "PBEsol on the mesh": 0.004}, "spin_in_its_sphere_in_HSE06": {"s": -0.003, "p": -0.003, "d": 0.005}, "isotropic_a_MHz": {"HSE06": -13.0, "DD-PBE0": -12.9, "r²SCAN": -12.0, "PBEsol": -8.18, "PBEsol on the mesh": -8.39}, "axial_b_MHz": {"HSE06": 0.93, "DD-PBE0": 0.93, "r²SCAN": 0.76, "PBEsol": 0.73, "PBEsol on the mesh": 0.76}, "principal_values_in_HSE06_MHz": [-14.0, -13.8, -11.1], "axis_of_b_in_HSE06": "0.05 -0.02 1.00", "quadrupole_coupling_eQVzz/h_MHz": {"HSE06": 9.37, "DD-PBE0": 9.35, "r²SCAN": 8.32, "PBEsol": 7.27, "PBEsol on the mesh": 7.37}, "η_in_HSE06": 0.11}], "agreement_between_methods": {"about": "Each is against HSE06. The overlap is 1 − Σ|s − s′|/Σ(|s| + |s′|) over all atoms, and is 1 where their spins are the same. The counts and the mean are over the shells above that have a principal value of 5 MHz or more in HSE06, and the mean is of the changes' sizes, in the principal value whose axis lies nearest to that of HSE06's largest. DD-PBE0 has nearly HSE06's share of exact exchange in this host, so their agreement is little test.", "DD-PBE0": {"overlap_of_the_atoms'_spins": 1.0, "shells_with_the_same_sign_of_a": "8 of 8", "same_strongest_shell": true, "mean_change_in_the_largest_principal_value_percent": 1}, "r²SCAN": {"overlap_of_the_atoms'_spins": 0.91, "shells_with_the_same_sign_of_a": "8 of 8", "same_strongest_shell": true, "mean_change_in_the_largest_principal_value_percent": 10}, "PBEsol": {"overlap_of_the_atoms'_spins": 0.77, "shells_with_the_same_sign_of_a": "7 of 8", "same_strongest_shell": true, "mean_change_in_the_largest_principal_value_percent": 39}}, "host_crystal": {"space_group": "P6_3mc", "primitive_cell_Å": ["3.1071 0.0000 0.0000", "-1.5536 2.6908 0.0000", "0.0000 0.0000 4.9789"], "supercell_matrix": [[-4, 0, 0], [1, -2, 2], [2, 5, 0]], "nearest_image_Å": 12.4}, "run_times": ["a rough start in PBEsol or PBEsol+U, an HSE06 relaxation, and the couplings in HSE06 and then in the three other methods, and in PBEsol on a mesh, in VASP (160 atoms): 5,348 s on 16 vCPUs (AMD EPYC)."]}